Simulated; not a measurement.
{"formula": "BaAgBiTe3", "space_group": "P2_1/m", "property": "refractive index and optical absorption", "method": {"name": "r²SCAN+rVV10 by independent particles, moved to HSE06's gap, without excitons, local fields, phonons or spin–orbit coupling", "program": "dft", "known_error": "In our test on PbTe, whose gap spin–orbit coupling nearly closes, this method falsely made it a solar cell of 28% efficiency."}, "notes": ["If p, d or f levels of Bi and Te form a band edge, spin–orbit coupling mixes them, which can brighten a weak or forbidden transition, though not one that parity forbids, and can shrink the spread between polarisations.", "The onsets share the error of HSE06's gap. In our tests on 56 compounds of Tl, Pb or Bi, HSE06 without spin–orbit coupling missed the measured gap by 0.5 eV on average, and was usually too wide.", "Coordinates of k are in the reciprocal axes of the conventional cell.", "The remaining notes are on the crystal's structure and ground state.", "The ground state's two gaps alone don't show whether spin–orbit coupling has inverted the bands.", "r²SCAN+rVV10 puts Cu's and Ag's filled d levels too high, so such a compound's gap is typically 0.6 to 1.1 eV too narrow, and can close.", "With spin–orbit coupling a gap in r²SCAN+rVV10 is usually too narrow, unless the bands are inverted, so it needn't be nearer the real one than the gap without."], "caution": "Some of these results are doubtful; see the notes after them.", "structure": {"cell": {"a": 9.26, "b": 4.551, "c": 10.009, "beta": 103.71}, "sites": [["Ag", "2e", 0.073, 0.25, 0.0804], ["Ba", "2e", 0.1878, 0.25, 0.7546], ["Bi", "2e", 0.6715, 0.25, 0.6504], ["Te", "2e", 0.1045, 0.25, 0.3783], ["Te", "2e", 0.559, 0.25, 0.3337], ["Te", "2e", 0.7554, 0.25, 0.9745]], "relaxed_in": "r²SCAN+rVV10", "starting_structure": "a calculated one from the Alexandria database"}, "values": {"refractive_index_at_long_wavelengths": 3.31, "electronic_permittivity": 11.0, "refractive_index_at_589_nm": 4.33, "refractive_index_at_589_nm_by_polarisation": {"at 25° from a": 4.06, "at 39° from c": 4.3, "along b": 4.61}, "birefringence_at_long_wavelengths": 0.172, "birefringence_at_589_nm": 0.547, "abbe_number": null, "onset_of_direct_absorption_at_1_per_μm_eV": 1.91, "onset_above_band_gap_eV": 0.61, "onset_of_direct_absorption_at_10_per_μm_eV": 2.29, "direct_absorption_at_589_nm_per_μm": 3.6, "efficiency_of_an_ideal_solar_cell_0.5_μm_thick_by_direct_absorption_percent": 18.1}, "ground_state": {"method": "r²SCAN+rVV10", "program": "dft", "energy_above_hull_meV_per_atom": 4, "magnetic_order": "none"}, "notes_on_the_results": {"notes": ["Spin–orbit coupling takes much of HSE06's gap, so this spectrum, which lacks it, may be far from the real one.", "Every transition is moved up by 0.33 eV, which makes the least direct gap 1.39 eV, as in HSE06. The band gap in HSE06 is 1.29 eV, and without phonons nothing is absorbed between the two.", "The transition across r²SCAN+rVV10's least direct gap, at a point near k = (0.52, 0, −0.23), is weak: its Kane energy 2|p|²/m is 0.09 eV, as a mean over polarisations. The first transition at that point whose mean Kane energy is 1 eV or more lies 0.74 eV higher.", "Direct absorption that is under 1 per μm, but can still matter in a thick piece, begins at the least direct gap of 1.39 eV.", "Some polarisation reaches 1 per μm at 1.78 eV, and at 2.06 eV all of them do, a spread of 0.28 eV. The first polarisation lies at 28° from a and the last at 31° from c, 79° apart.", "Up to 8 eV, the mean ε₂, smoothed by 0.1 eV, has a peak of 23 at 3.4 eV.", "Light of 589 nm lies above the direct gap, so the index there is the real part of a complex one, which we haven't tested and which can change fast with the wavelength. The mean index rises by 0.8848 from 656 to 486 nm, for an Abbe number of 3.8, which doesn't count, since the crystal absorbs at or near those wavelengths.", "Sunlight (AM1.5G) offers 36.0 mA/cm² above the band gap of 1.29 eV, of which a film 500 nm thick on a mirror, with no reflection at its front, absorbs 20.0 by direct transitions. With only the radiative loss of a perfect absorber with that gap, a film's efficiency would be 18.1%.", "Spin–orbit coupling, which is left out, narrows the least direct gap by 0.77 eV, and may move the onsets by as much. The absorption at 589 nm could then be much stronger. A solar cell's efficiency could be far from this one.", "Spin–orbit coupling may invert these bands, which would make this spectrum's edge false."]}, "run_times": {"this_property": ["HSE06 single point with band energies (12 atoms, 48 k-points, bands at 3 k-points): 37 s on 32 vCPUs (AMD EPYC).", "r²SCAN+rVV10 single point with independent-particle optics (12 atoms, 36 k-points, 18-point k-mesh for the optics, 173 bands, k·p interpolation between the k-points): 1.9 min on 4 vCPUs (AMD EPYC).", "r²SCAN+rVV10 single point with independent-particle optics (12 atoms, 36 k-points, 1 k-point for the optics, 31 empty bands): 49 s on 4 vCPUs (AMD EPYC).", "Together these used 31 vCPU-minutes."]}}